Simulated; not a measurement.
{"formula": "ZnGa2S4", "space_group": "I-4", "property": "relaxed structure and ground state", "method": {"name": "optB86b-vdW", "program": "VASP 6.6.1", "in_general": "The crystal is relaxed with density functional theory in VASP, a plane-wave PAW code, using optB86b-vdW, a nonlocal van der Waals functional, with spin. DFT starts from a learned potential's guess (PET-MAD or PET-OMat) where that lies near the starting structure, and from the starting structure too where the guess goes far. A few collinear magnetic orders are tried wherever a moment survives, and the relaxation keeps the starting symmetry unless such an order lowers it. All this is at 0 K, for perfectly ordered crystals, without zero-point energy, spin–orbit coupling or a Hubbard U. VASP gives the energies, forces and stresses, and our own optimiser moves the atoms and the cell, with the stress corrected for the finite cutoff."}, "values": {"volume_Å3_per_atom": 20.81, "density_g_per_cm3": 3.8, "formation_energy_eV_per_atom": -0.778, "band_gap_eV": 2.28, "least_direct_gap_eV": 2.28, "magnetic_order": "none"}, "structure": {"cell": {"a": 5.293, "c": 10.401}, "sites": [["Zn", "2a", 0, 0, 0], ["Ga", "2b", 0, 0, 0.5], ["Ga", "2c", 0, 0.5, 0.25], ["S", "8g", 0.2356, 0.2573, 0.6325]], "relaxed_in": "optB86b-vdW", "starting_structure": "a calculated one from the Materials Project", "before_relaxation": {"space_group": "I-4", "cell": {"a": 5.309, "c": 10.415}, "sites": [["Zn", "2a", 0, 0, 0], ["Ga", "2b", 0, 0, 0.5], ["Ga", "2c", 0, 0.5, 0.25], ["S", "8g", 0.2409, 0.2506, 0.6301]]}}, "notes_on_the_results": {"notes": ["Relaxed ZnGa₂S₄: space group I-4, 7 atoms in the primitive cell, 20.81 Å³ per atom, 3.80 g/cm³", "Neighbours: Zn has 4 S at 2.35 Å [ZnS₄ tetrahedron]. Ga1 has 4 S at 2.30 Å [GaS₄ tetrahedron]. Ga2 has 4 S at 2.30 Å [GaS₄ tetrahedron, angles 106 to 116°]. S has 2 Ga at 2.30 Å and 1 Zn at 2.35 Å. The shortest Zn–Ga distance is 3.71 Å and Ga–Ga 3.71 Å.", "Formation energy: −0.778 eV per atom, from hcp Zn (space group P6_3/mmc), α-Ga (space group Cmce) and orthorhombic S₈ (space group Fddd).", "Magnetism: no moments survive from a start with parallel spins.", "Band gap (optB86b-vdW): 2.28 eV, direct, at Γ."]}, "run_times": {"this_calculation": ["VASP, optB86b-vdW single point, 2 runs (7 atoms): 26 s (32 k-points, spin-polarised, light settings) and 33 s (128 k-points) on 16 vCPUs (AMD EPYC).", "The learned potential PET-OMat, finite-difference Hessian to precondition DFT's relaxation (7 atoms): 14 s on 4 vCPUs (AMD EPYC).", "VASP, optB86b-vdW relaxation (7 atoms, 32 k-points, 3 steps): 48 s on 16 vCPUs (AMD EPYC).", "VASP, optB86b-vdW single point with band energies (7 atoms, 75 k-points, bands at 108 k-points): 62 s on 16 vCPUs (AMD EPYC).", "Together these used 46 vCPU-minutes."]}}